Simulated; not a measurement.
{"formula": "CrFeIr2", "space_group": "Pmmm", "property": "magnetocrystalline anisotropy and orbital moments", "method": {"name": "r²SCAN with spin–orbit coupling, in the projected form, by second variation, summed by tetrahedra", "program": "dft", "known_error": "On 20 ferromagnetic metals in our tests, given their measured structures and orders, it had the measured easy direction for 16 and the anisotropy constant within a factor of two for 10, but another order can reverse its sign. r²SCAN has no unique form for spins that can tilt. On 60 random magnets with small cells, in the DFT code but with smearing, older PAW data and coarser k-meshes, the spin–orbit part in its multicollinear form, which we trust less, differed from the projected form's by a median of 21%, and had the other sign for 6. In the projected form, second variation came within 10% of self-consistent runs for 56 of the 58 of those that had both."}, "notes": ["In the calculated order, spins are opposed in all of the Cr–Fe pairs at 2.72 Å and in all of the Cr–Cr pairs at 2.72 Å. The real crystal's pattern can be another.", "With so heavy an element, second variation can be a third off a self-consistent result.", "The anisotropy is for 0 K, and includes the dipolar energy. We haven't tested the orbital moments against measurements.", "The remaining notes are on the crystal's structure and ground state.", "r²SCAN can give a metal moments that are too large, or that the real one lacks, and can choose the wrong order."], "structure": {"cell": {"a": 2.724, "b": 3.603, "c": 5.445}, "sites": [["Cr", "1a", 0, 0, 0], ["Fe", "1c", 0, 0, 0.5], ["Ir", "2t", 0.5, 0.5, 0.2536]], "relaxed_in": "r²SCAN", "starting_structure": "a calculated one from the Alexandria database"}, "values": {"anisotropy_constant_MJ_per_m3": 10.8, "anisotropy_energy_meV_per_magnetic_atom": 1.8, "easy_axis": "a", "hard_axis": "b", "direction_is_clear_of_the_k_point_error": true, "orbital_moments_μB": {"spins along a": {"Cr": 0.074, "Fe": 0.078}, "spins along c": {"Cr": 0.079, "Fe": 0.086}}}, "ground_state": {"method": "r²SCAN", "program": "dft", "energy_above_hull_meV_per_atom": 0, "magnetic_order": "antiferromagnetic"}, "notes_on_the_results": {"notes": ["Spin–orbit coupling is added to the collinear state by second variation. In r²SCAN the spin moments within atomic spheres are Cr ±2.52, Fe ±3.11 μB. The magnetic atoms are taken to be those of Cr and Fe.", "The easiest direction is a. Spins along c cost 1.81 meV per magnetic atom more, and along b, the hardest, 3.27. The barrier between the first two is K = 10.83 MJ/m³, to within about 0.28 from the k-points and how they are summed.", "In meV per magnetic atom, the energy along c less that along a is made of +1.75 from spin–orbit coupling in second variation with smearing, +0.06 from removing the smearing and +0.00 from the dipolar fields between the atoms (without a sample's shape). Half the change in each element's spin–orbit energy is Cr +0.02, Fe −0.02, Ir +1.91. That splits what two elements cause together equally between them, and would add up to the first part if second order were exact.", "Orbital moments are means over a site's atoms, projected on orthogonalised (Löwdin) atomic orbitals, in second variation, and positive where parallel to the atom's spin.", "The dipolar part is summed over the spin density of the run without spin–orbit coupling. It leaves out each atom's field on itself, taking an atom to be all the points that lie nearest to it.", "In its projected form, r²SCAN sees the spin density only along the direction that is being tested, so a tilt of the spins away from that direction has no exchange field.", "The finest k-mesh has 3,456 points. The directions' energies are summed on it by tetrahedra, which have no smearing but converge more slowly with the k-mesh. The density, the spin and orbital moments and the elements' shares have a Gaussian smearing of 0.1 eV. The PAW data and the cutoff, of 627 eV, are the defaults of the DFT code."]}, "run_times": {"this_property": ["r²SCAN single point (8 atoms, 432 k-points, spin-polarised): 72 s on 4 vCPUs (Intel Xeon).", "NumPy and SciPy, dipolar sum over the spin density: 8 s on 4 vCPUs (Intel Xeon).", "r²SCAN single point with force-theorem magnetic anisotropy, continued from the converged state (8 atoms, 432 k-points, 3,456-point k-mesh for the non-self-consistent bands, spin-polarised): 13 min on 4 vCPUs (Intel Xeon).", "Together these used 58 vCPU-minutes."]}}